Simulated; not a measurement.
{"formula": "NaTl3Nb4O9(PO4)2", "space_group": "Ama2", "property": "Bader charges", "method": {"name": "r²SCAN, with Bader's analysis of the density", "program": "our DFT code", "known_error": "In our tests on over 100 crystals, our DFT code's and VASP's mean charges of an element differed by 0.01 e in the median, and by about 0.3 e at most, in perchlorates, where our DFT code's match a calculation with all the electrons."}, "notes": ["Sites are numbered by element in the order of the structure's list, and are given only where an element's atoms differ by 0.05 e or more.", "A Bader charge is not an oxidation state: in a salt it's usually smaller, and in an alloy it also counts how the atoms share the space.", "Our own script averages the atoms' charges, and gives any maximum of the density on a bond between two like atoms of a non-metal or metalloid to those atoms.", "The values leave out spin–orbit coupling.", "The remaining notes are on the crystal's structure and ground state.", "The gap in r²SCAN is typically 20 to 30% too narrow, by our tests."], "values": {"mean_charges_e": {"Na": 0.9, "Tl": 0.84, "Nb": 2.92, "P": 3.87, "O": -1.34}, "charges_of_unlike_sites_e": {"O1": -1.57, "O2": -1.22, "O3": -1.48, "O4": -1.46, "O5": -1.16, "O6": -1.57, "O7": -1.19, "O8": -1.18, "O9": -1.17, "O10": -1.17, "O11": -1.53, "O12": -1.53}, "mean_basin_volumes_Å3": {"Na": 8.6, "Tl": 29.0, "Nb": 9.1, "P": 2.8, "O": 14.9}}, "structure": {"cell": {"a": 7.363, "b": 21.387, "c": 9.911}, "sites": [["Na", "4a", 0, 0, -0.0011], ["Tl", "4b", 0.25, 0.0282, 0.2905], ["Tl", "4b", 0.25, 0.1986, 0.1163], ["Tl", "4b", 0.25, 0.3606, 0.3025], ["Nb", "4a", 0, 0, 0.629], ["Nb", "4b", 0.25, 0.2366, 0.721], ["Nb", "8c", -0.0004, 0.3463, 0.9391], ["P", "4b", 0.25, 0.0876, 0.8575], ["P", "4b", 0.25, 0.385, 0.6631], ["O", "4b", 0.25, 0.0747, 0.0077], ["O", "4b", 0.25, 0.1501, 0.3647], ["O", "4b", 0.25, 0.1594, 0.8338], ["O", "4b", 0.25, 0.3157, 0.6099], ["O", "4b", 0.25, 0.3541, 0.9931], ["O", "4b", 0.25, 0.4297, 0.5447], ["O", "4b", 0.25, 0.4718, 0.1584], ["O", "8c", 0.0427, 0.065, 0.5048], ["O", "8c", 0.0618, 0.2723, 0.8298], ["O", "8c", 0.0672, 0.1972, 0.5945], ["O", "8c", 0.0751, 0.0613, 0.7927], ["O", "8c", 0.0785, 0.3934, 0.7516]], "relaxed_in": "r²SCAN", "starting_structure": "a measured one from the Crystallography Open Database"}, "ground_state": {"method": "r²SCAN", "program": "our DFT code", "energy_above_hull_meV_per_atom": 0, "magnetic_order": "none"}, "run_times": {"this_property": ["Our DFT code, r²SCAN single point with Bader charges (54 atoms, 48 k-points): 65 s on 16 vCPUs (AMD EPYC)."]}}